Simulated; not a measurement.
{"formula": "Pu3F8", "space_group": "Pm-3m", "property": "plasma frequency and Fermi velocity", "method": {"name": "r²SCAN+U (U = 1 eV on Pu)", "program": "The DFT code and BoltzTraP2 26.3.1", "known_error": "In our tests on 28 metals, its plasma frequencies missed the measured ones by 13% in the median and were mostly too high, most of all in the magnets Fe and FeSn, at 1.7 and 2.6 times the measured."}, "notes": ["BoltzTraP2 interpolated the bands from 825 irreducible k-points. The sums over the Fermi surface are at 300 K, without spin–orbit coupling, averaged over magnetic domains. The plasma frequency is Drude's, unscreened. All electrons are taken to have one mean free path λ, which isn't calculated. Correlations that make electrons heavier are left out.", "In reality an actinide's 5f bands are much changed by spin–orbit coupling and by correlation, which are left out, so these figures are only a rough guide wherever those bands reach the Fermi level.", "These figures depend on the U, and this method can leave a real Mott insulator metallic.", "These are the figures of the magnetic order that is given, and can change much with that order.", "The remaining notes are on the crystal's structure and ground state.", "The ground state's moments on plutonium are the spins alone, without the orbital moments that spin–orbit coupling brings. The real moments on plutonium, and their order, may be quite different, and in many such metals they vanish.", "An order of f orbitals can distort a crystal far more here than it really does.", "r²SCAN+U can choose the wrong magnetic order, or give one to a crystal that really has none."], "caution": "The crystal's structure or ground state is in some doubt; see the notes after the results.", "structure": {"cell": {"a": 5.739}, "sites": [["Pu", "3c", 0, 0.5, 0.5], ["F", "8g", 0.2638, 0.2638, 0.2638]], "relaxed_in": "r²SCAN+U (U = 1 eV on Pu)", "starting_structure": "a calculated one from the Alexandria database"}, "values": {"plasma_frequency_eV": 0.58, "rms_fermi_velocity_1e5_m_per_s": 0.54, "resistivity_times_mean_free_path_1e-16_ohm_m2": 82.3, "spin_polarisation_of_current_percent": 100}, "ground_state": {"method": "r²SCAN+U", "program": "dft", "energy_above_hull_meV_per_atom": 89, "magnetic_order": "ferromagnetic"}, "notes_on_the_results": {"notes": ["The mean plasma frequency is 0.58 eV for the majority spin and 0.00 eV for the minority spin, which add in squares. In these sums the two spins have 0.77 and 0.00 states per eV and atom. With one relaxation time, the current's spin polarisation is 100%, in favour of the majority spin.", "The remaining notes are on the crystal's structure and ground state.", "The lowest calculated mixture of competing phases rests on the fitted energy of Pu, with which that metal's compounds can be off by 1 eV for each of its atoms. Alloys and other metal-rich compounds of Pu are left out in r²SCAN+U, and one of them might lower the mixture.", "An order of the f orbitals strains the crystal by up to 1.3% and shifts atoms by up to 0.05 Å, which is averaged out in the structure that is given.", "The crystal comes out as a metal with its U, which suits insulators: a U favours moments, and an order of charges or orbitals that would open a gap can be missed."]}, "run_times": {"this_property": ["r²SCAN+U single point with band energies, 7 runs (11 atoms, 432 k-points, spin-polarised): from 71 s (bands at 58 k-points) to 2.7 min (bands at 825 k-points) on 16 vCPUs (Intel Xeon), summing to 13 min.", "BoltzTraP2, band interpolation and Boltzmann transport, 4 runs (11 atoms, 3 bands): from 2 s (371 irreducible k-points) to 5 s (825 irreducible k-points) on 4 vCPUs (AMD EPYC), summing to 13 s.", "Together these used 3.6 vCPU-hours."]}}